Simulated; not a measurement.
{"formula": "Ca3(PO4)2", "space_group": "R-3m", "property": "electronic permittivity and Born charges", "method": {"name": "HSE06 perturbation theory, with the ions held, on the structure from r²SCAN", "program": "dft", "known_error": "In our tests of HSE06 on 19 crystals without moments, the electronic permittivity was typically 2% from the measured one, and at worst 35% too low."}, "notes": ["The indices and the reflectance, at normal incidence, hold well below the gap and above the vibrations, and the polarisability is by Clausius and Mossotti's relation. A single permittivity is a mean over directions, and the single index and the reflectance follow from the mean electronic permittivity. The principal indices are listed lowest first, and the birefringence is their spread.", "Tensors have x along a and y in the plane of a and b, and a Born tensor is that of the atom at its site's listed position, with a row for each direction of the field. An element's sites are numbered in the structure's order.", "The remaining notes are on the crystal's structure and ground state.", "The measured crystal that matches it was made under high pressure, and may be only metastable at normal pressure.", "A real form can lie above another if it is made at high pressure or temperature. DFT can also misrank two forms, as r²SCAN puts rutile above anatase, and hcp Co above bcc.", "The gap in r²SCAN is typically 20 to 30% too narrow, by our tests."], "caution": "Some of these results are doubtful; see the notes after them.", "values": {"electronic_permittivity": 2.93, "refractive_index": 1.71, "principal_refractive_indices": [1.704, 1.704, 1.725], "birefringence": 0.021, "reflectance_below_the_gap": 0.069, "electronic_polarisability_Å3_per_formula_unit": 13.8, "electronic_permittivity_tensor": [[2.9, 0, 0], [0, 2.9, 0], [0, 0, 2.97]], "born_charges_e": [{"site": "Ca1", "mean": 2.51, "tensor": [[2.55, 0, 0], [0, 2.55, 0], [0, 0, 2.41]]}, {"site": "Ca2", "mean": 2.62, "tensor": [[2.49, 0, 0], [0, 2.49, 0], [0, 0, 2.88]]}, {"site": "P", "mean": 3.4, "tensor": [[3.35, 0, 0], [0, 3.35, 0], [0, 0, 3.51]]}, {"site": "O1", "mean": -1.79, "tensor": [[-1.34, 0, 0], [0, -1.34, 0], [0, 0, -2.68]]}, {"site": "O2", "mean": -1.83, "tensor": [[-2.14, 0.38, 0.26], [0.38, -1.71, -0.15], [0.3, -0.17, -1.64]]}]}, "measured": ["The measured refractive index is 1.706, for light polarised along c, by the immersion method, on small synthetic crystals (Xie et al., European Journal of Mineralogy, 2003).", "The measured refractive index is 1.701, for light polarised in the basal plane, by the immersion method, on small synthetic crystals (Xie et al., European Journal of Mineralogy, 2003).", "An index that is measured with visible or near-infrared light lies above its long-wavelength limit, and the more so the nearer the light is to the gap.", "Measured on Ca3(PO4)2 (α, P21/c): size of the birefringence 0.003."], "structure": {"cell": {"a": 5.245, "c": 18.638}, "sites": [["Ca", "3a", 0, 0, 0], ["Ca", "6c", 0, 0, 0.2032], ["P", "6c", 0, 0, 0.4051], ["O", "6c", 0, 0, 0.3233], ["O", "18h", 0.1602, 0.8398, 0.567]], "relaxed_in": "r²SCAN", "starting_structure": "a measured one from the Crystallography Open Database"}, "ground_state": {"method": "r²SCAN", "program": "dft", "energy_above_hull_meV_per_atom": 15, "magnetic_order": "none"}, "notes_on_the_results": {"notes": ["The structure's stability wasn't tested in HSE06. In r²SCAN a vibration at Γ is imaginary, at 46i cm⁻¹.", "The remaining notes are on the crystal's structure and ground state.", "The crystal lies 15 meV per atom above another structure of this formula, one from the Materials Project in space group R3."]}, "run_times": {"this_property": ["HSE06 single point (13 atoms, 25 k-points): 6 s on 16 vCPUs (AMD EPYC).", "HSE06 DFPT permittivity and Born charges with their ground state (13 atoms, 25 k-points): 58 s on 16 vCPUs (AMD EPYC).", "Together these used 17 vCPU-minutes."]}}